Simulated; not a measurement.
{"step": "SiBr2(CH3)2* → SiBr2CH3* + CH3*", "face": "W(110)", "about": "Part of a network of reactions for the thermal atomic layer deposition of W on itself. The slab was cut from the crystal at rev-vdW-DF2's lattice (a = 3.172 Å), and is 6.7 Å thick, with its lowest 50% of atoms held. In rev-vdW-DF2's tests of this slab with Cl, CO and an adatom, a finer k-mesh than the energies' moved an energy of adsorption by up to 0.04 eV (2.1%), a wider cell (where the site was the same) by 0.010 eV (0.5%), and more held layers by 0.02 eV (0.8%), where the percentages are of those energies' mean size.", "method": "Plane-wave PAW DFT in our DFT code. rev-vdW-DF2 made the structures and vibrations, from starts that learned potentials proposed, and r²SCAN+rVV10, optB88-vdW and RPBE are single points on those structures. optB88-vdW is close kin to rev-vdW-DF2, so their agreement shows little, and RPBE has no dispersion, so it binds large fragments too weakly. A star marks what is adsorbed. Each fragment is alone in its cell on a clean face, where a film that grows is crowded and rough. Energies are electronic, with no zero-point energy unless they say so. The slab is W64, with its lowest 32 atoms held, in a cell of 1.14 nm² by 25 Å, with a dipole correction. Its k-mesh is 3×3 for structures and 3×3 for energies, which are extrapolated from a Gaussian smearing of 0.2 eV. Each energy had a search for lower electronic states. rev-vdW-DF2's also tested for a magnet, and the other methods have spin only where it found one. Wavenumbers are with the slab held still, so by the reduced mass the stretch of a bond to one of its atoms is too low, by up to about half where that atom is much the lighter. Reactants and products are each at their lowest found, and apart, from runs that aren't among those timed here. For a metal complex that any cycle doses, a whole silane, H2, O2, O3 and N2O, that is only among the forms in which it lands from the gas. Free molecules and solids were relaxed in rev-vdW-DF2 too, in cells and meshes of their own, and each method has one cutoff for them and the slab. Atoms count as bonded within 1.22 times the sum of their covalent radii plus 0.1 Å, and hollows of different stacking aren't told apart.", "search": "The learned potential PET-MAD began 36 scans and 80 guesses with the bonds half made, and refined the lowest. Another learned potential climbed from 32 copies of the lowest tops. DFT tried 3 of the lowest paths, and a lower one may exist. Moves between sites and conformers are taken to be faster than the step. One calculator jumped between all these structures, which is the likely cause of any warning on its trajectory's energy.", "known_errors": ["Against 15 barriers of small molecules on Ru, Rh, Ir and NiAl, derived from measurements (three are those of functionals that match molecular beams, one of them RPBE), the mean absolute error was 0.41 eV (46% of the mean size) in rev-vdW-DF2, 0.50 (55%) in r²SCAN+rVV10, 0.35 (39%) in optB88-vdW and 0.16 (18%) in RPBE. On average rev-vdW-DF2 put the 7 from the gas 0.56 eV (77%) too low, the 5 splittings on the surface 0.29 eV (31%) too low and the 3 recombinations 0.28 eV (22%) too high. In rev-vdW-DF2, 29 differences between them of over 0.2 eV (0.87 on average) were 58% off, and 86% had the right sign. So rev-vdW-DF2 missed our pass mark (0.2 eV and 25%, with differences under 50% off and 85% right in sign). RPBE met it. Trends between faces are barely tested. No measured case had a halogen, a precursor or a large ligand, or was on Mo or a silicide.", "A random 162 steps were searched again on PET-MAD alone, about three times as hard and from another seed. In rev-vdW-DF2 its top was over 0.1 eV lower (about 14% of a typical barrier) in 24, and that much higher in 11. Only 10 of the lower ones were converged saddles that lead to the products, and those were at most 0.5 eV lower.", "As a test of the program alone, VASP made r²SCAN+rVV10 single points on the same structures for 1099 steps of smaller fragments without spin. Its barriers differed from our DFT code's by a mean 0.004 eV (0.6% of their mean size), and by at most 0.03."], "outcome": "On the lowest proposed path DFT couldn't converge this step's saddle, so the barrier is only an estimate, which may be too high or too low. The top is no stationary point: DFT relaxed it with its reacting coordinates held where PET-MAD's path was highest, and with springs on any other bond within the adsorbate that was about to part. Its distances from the slab were held too, as a first relaxation slid away from that point or was otherwise unsound. ", "reaction_energy_eV": {"rev-vdW-DF2": -1.62, "r²SCAN+rVV10": -1.83, "optB88-vdW": -1.44, "RPBE": -1.23, "range": "0.60 eV, 39% of their mean size (0.39 eV without RPBE)", "signs": "agree"}, "in_rev-vdW-DF2": {"apart": {"SiBr2(CH3)2*": "Br to 1 W (×2)", "CH3*": "C to 3 W", "SiBr2CH3*": "Si to 3 W; Br to 1 W (×2)"}, "at_the_top": {"bonds_to_the_slab_Å": {"H3–W(s)": [2.05], "Br10–W(s)": [2.73], "Br11–W(s)": [2.72]}, "own_bonds_Å": {"C1–Si5": 1.93, "Si5–C6": 1.87, "Si5–Br10": 2.28, "Si5–Br11": 2.27}, "bader_charge_e": -0.11, "bader_charges_e": {"C1": -0.76, "Si5": 2.52, "C6": -0.72, "Br10": -0.65, "Br11": -0.65}, "work_function_eV": {"clean": 5.02, "with_it": 3.7}, "d_band_centre_of_the_bonded_atoms_when_clean_eV": 0.0, "largest_move_of_a_slab_atom_Å": 0.09, "wavenumbers_cm-1": "110i 21 34 44 58 78 96 112 160 175 182 192 236 316 393 584 690 699 765 772 842 1237 1243 1287 1398 1405 1407 2467 2919 2940 2987 3017 3029", "structure_Å": "C1 0.00 0.00 2.85; H2 -0.87 -0.47 3.34; H3 -0.41 0.29 1.84; H4 0.20 0.97 3.33; Si5 1.50 -1.11 3.33; C6 1.55 -1.18 5.19; H7 1.64 -0.16 5.61; H8 2.39 -1.78 5.55; H9 0.61 -1.62 5.58; Br10 3.51 -0.21 2.77; Br11 1.36 -3.30 2.76; W(s) 0.46 -0.25 0.06; W(s) 3.22 -0.22 0.06; W(s) 1.35 -2.83 0.08"}}, "notes": ["SiBr2(CH3)2* is taken as it lands from the gas, with no full bond from its Si to the slab. A form with one may be much lower, and may be the one in which it lands on another face.", "Past the top further bonds part, to give SiCH3* + CH3* + 2 Br*, so the path doesn't end at the equation's products, and any backward rate follows only from detailed balance.", "In RPBE the reactant lies above the free molecule at this structure, so that method's rates here mean little."], "run_times": ["a search for a fragment's poses with the learned potential PET-MAD (75 atoms): 366 s on 16 vCPUs (Intel Xeon).", "a search for a step's saddles with the learned potential PET-MAD (75 atoms): 2,270 s on 16 vCPUs (AMD EPYC).", "rev-vdW-DF2 search for a saddle and its ends in our DFT code, with the learned potential PET-MAD choosing the steps (75 atoms): 15,591 s on 16 vCPUs (Intel Xeon).", "rev-vdW-DF2 relaxation of a slab in our DFT code (64 atoms): 78 s on 16 vCPUs (Intel Xeon).", "rev-vdW-DF2 single point on a slab in our DFT code, with a search for lower electronic states, 3 runs (64 to 75 atoms): 122 to 335 s each on 16 vCPUs (AMD EPYC, Intel Xeon).", "r²SCAN+rVV10 single point on a slab in our DFT code, with a search for lower electronic states, 2 runs (64 to 75 atoms): 151 to 419 s each on 16 vCPUs (AMD EPYC, Intel Xeon).", "optB88-vdW single point on a slab in our DFT code, with a search for lower electronic states, 2 runs (64 to 75 atoms): 45 to 127 s each on 16 vCPUs (AMD EPYC, Intel Xeon).", "RPBE single point on a slab in our DFT code, with a search for lower electronic states, 2 runs (64 to 75 atoms): 29 to 88 s each on 16 vCPUs (AMD EPYC, Intel Xeon).", "searches for saddles and their ends with a learned potential, and not DFT (75 atoms): 15 s on one shared H100.", "rev-vdW-DF2 relaxation of a held top in our DFT code, with the learned potential PET-MAD choosing the steps (75 atoms): 113 s on 16 vCPUs (AMD EPYC).", "rev-vdW-DF2 force constants of an adsorbate by finite differences in our DFT code, 2 runs (75 atoms): 1,166 to 1,168 s each on 16 vCPUs (AMD EPYC)."]}